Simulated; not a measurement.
{"material": "amorphous Zn₅₆Ga₄₄ oxide", "family": "amorphous oxide semiconductors", "design": {"base": "Zn", "second": "Ga", "second_percent": 44, "third": null, "third_percent": 0, "fourth": null, "fourth_percent": 0}, "nominal_atomic_percent": {"Ga": 19.82, "O": 54.95, "Zn": 25.23}, "method": "One cell of this glass, which learned potentials quenched from the melt and DFT then relaxed. One cell's values scatter about the glass's. Springs kept the hot anions from pairing. So fast a quench leaves more disorder than a real glass has, and the composition may really crystallise or unmix. VASP then calculated the cells in r²SCAN+rVV10 at one k-point, without spin. A cell counts as relaxed if no force is over 0.15 eV/Å. A learned potential proposes how the ions follow a strain or a field, and directions in which it slides are pinned. That can leave one cell's modulus a fifth too high. The moduli are Voigt's averages, an upper bound. Neighbours are counted within 1.32 times the cation's usual distance to its three nearest anions, and their means are over the cations. The mean bond length averages each kind of bond's median. The formation energy is from the elements' crystals and molecules, whose runs had their own cutoff and k-meshes, with no correction. The electrons' responses are plain r²SCAN's. ε∞ is from our DFT code, by perturbation theory on a 3×3×3 mesh, with the cells as VASP had relaxed them. The ions' part of κ is VASP's, with Born charges from a finite field at one k-point. The spectrum is VASP's, of independent electrons on a 3×3×3 mesh, with the empty bands raised by HSE06's shift. Tauc's line is fitted where α is 30,000 to 200,000 per cm, and no gap is given where it ends well below the cells' lowest transitions. The index is at 633 nm, from our DFT code's ε∞, with that spectrum's dispersion.", "check_against_measurements": {"summary": "Against measurements on dense films and bulk glasses of oxides and oxynitrides, this method's mean error, and its root-mean-square error in a change, were: density 1% low and 5% (45 cases); Young's modulus 18% low and 21% (29 cases); index 1% high and 3% (34 cases); dielectric constant κ 3% low and 37% (76 cases); Tauc gap 13% low and 23% (31 cases, and 1 with no value). Over amorphous materials of all sorts, they were 1% high and 2% for 50 bond lengths, and 1% high and 13% for 53 coordination numbers. No formation energy or thermal conductivity was compared. Those cases had ε∞ from VASP's finite field at one k-point, so the index and κ with our DFT code's ε∞ haven't been compared with measurements.", "properties": {"density": {"bar": "met", "least_change_taken_as_resolved": "12%"}, "Young's modulus": {"bar": "missed, with an error in a change of 21% (23% among films), against a bar of 11% and 64% for predicting no change", "least_change_taken_as_resolved": "26%"}, "refractive index": {"bar": "missed, with an error in a change of 4.1% among films, against a bar of 3.5% and 19% for predicting no change", "least_change_taken_as_resolved": "7%"}, "dielectric constant κ": {"bar": "missed, with an error in a change of 37% (45% among films), against a bar of 15% and 90% for predicting no change", "least_change_taken_as_resolved": "57%"}, "mean bond length": {"bar": "missed, with an error in a change of 2.7% among films, against a bar of 2% and 22% for predicting no change", "least_change_taken_as_resolved": "4%"}, "mean coordination number": {"bar": "missed, with an error in a change of 13% (15% among films), against a bar of 10% and 69% for predicting no change", "least_change_taken_as_resolved": "17%"}}}, "atoms_in_the_cell": {"Ga": 20, "O": 56, "Zn": 26}, "density_g_per_cm3": 5.486, "youngs_modulus_gpa": 102.874, "mean_coordination": 4.348, "mean_bond_length_angstrom": 1.939, "formation_energy_ev_per_atom": -1.791, "static_dielectric_constant": 12.704, "refractive_index": 2.018, "bulk_modulus_gpa": 100.181, "shear_modulus_gpa": 38.708, "electronic_dielectric_constant": 3.909, "hse06_gap_between_levels_at_gamma_ev": 2.758, "failures": [], "structure_from_the_learned_potential": {"cubic_cell_side_angstrom": 10.689, "positions_angstrom": {"Ga": [[6.995, 9.228, 1.951], [1.278, 9.794, 4.046], [10.36, 1.005, 0.534], [1.878, 7.032, 3.55], [0.323, 5.612, 0.989], [8.143, 2.241, 8.853], [10.562, 1.475, 3.805], [5.512, 0.762, 0.447], [4.24, 6.42, 5.602], [7.846, 1.65, 2.45], [5.706, 0.376, 7.965], [3.014, 6.962, 0.405], [6.177, 0.801, 4.519], [2.393, 5.382, 7.98], [2.263, 2.961, 0.861], [2.668, 3.997, 4.22], [4.479, 3.252, 6.377], [9.889, 5.535, 7.262], [8.736, 0.559, 6.51], [4.255, 8.92, 3.359]], "O": [[7.846, 8.062, 8.795], [8.105, 8.322, 5.435], [6.896, 0.258, 6.161], [5.61, 5.9, 8.92], [2.87, 6.684, 6.787], [1.757, 9.075, 8.394], [6.811, 10.093, 0.385], [3.258, 8.728, 0.087], [2.549, 9.174, 2.792], [5.58, 8.182, 2.367], [1.522, 1.202, 0.645], [4.317, 0.364, 1.796], [0.721, 4.476, 7.648], [0.917, 4.052, 0.211], [9.893, 5.232, 2.384], [7.478, 2.47, 4.071], [6.67, 3.233, 9.25], [1.664, 6.7, 1.72], [4.436, 1.472, 7.116], [4.275, 4.675, 4.952], [3.712, 3.0, 10.457], [8.415, 8.113, 2.299], [7.205, 0.007, 3.129], [10.174, 7.005, 0.003], [1.504, 5.364, 4.319], [6.641, 2.174, 1.167], [7.317, 5.665, 0.688], [2.131, 6.286, 9.569], [9.569, 2.225, 10.019], [2.659, 2.765, 5.619], [4.252, 5.725, 0.851], [9.873, 10.035, 10.656], [10.578, 7.223, 7.469], [3.674, 7.255, 4.072], [8.964, 2.306, 7.166], [6.743, 5.575, 3.498], [1.395, 1.788, 8.165], [5.866, 7.031, 6.161], [4.553, 0.513, 9.545], [1.639, 0.953, 3.671], [8.627, 5.119, 8.494], [9.674, 10.136, 7.607], [7.368, 0.579, 8.697], [2.832, 3.283, 2.565], [0.803, 8.027, 4.666], [10.55, 9.73, 2.787], [1.854, 10.138, 5.888], [9.02, 5.263, 5.607], [5.145, 9.273, 7.744], [10.466, 2.984, 4.883], [4.865, 10.014, 4.72], [6.344, 3.764, 6.286], [9.654, 1.717, 2.156], [9.574, 0.323, 4.882], [4.867, 2.081, 4.381], [3.656, 4.033, 7.93]], "Zn": [[9.174, 9.179, 4.053], [7.467, 6.468, 5.113], [4.523, 4.651, 9.864], [10.085, 8.621, 1.283], [6.744, 4.723, 7.924], [6.168, 8.99, 5.889], [0.855, 10.649, 7.705], [3.295, 2.03, 8.811], [10.358, 4.801, 4.162], [5.966, 7.6, 8.303], [8.264, 6.16, 2.323], [3.58, 9.365, 8.997], [3.484, 1.512, 3.067], [5.647, 6.26, 1.97], [6.034, 3.876, 4.191], [1.557, 8.157, 6.521], [0.351, 3.191, 9.21], [8.348, 3.333, 5.636], [2.61, 10.256, 1.106], [0.911, 2.777, 6.487], [9.009, 8.358, 7.188], [6.962, 3.876, 0.327], [8.31, 6.483, 9.879], [3.258, 0.714, 5.703], [8.231, 9.802, 9.648], [0.703, 7.705, 9.273]]}}, "structure_relaxed_by_dft": {"cubic_cell_side_angstrom": 10.649, "positions_angstrom": {"Ga": [[7.009, 9.172, 1.934], [1.241, 9.772, 4.04], [10.332, 0.988, 0.533], [1.882, 7.053, 3.524], [0.308, 5.569, 0.964], [8.098, 2.281, 8.835], [10.54, 1.485, 3.789], [5.493, 0.726, 0.453], [4.218, 6.424, 5.566], [7.837, 1.628, 2.438], [5.691, 0.374, 7.931], [2.994, 6.914, 0.399], [6.177, 0.819, 4.506], [2.38, 5.369, 7.95], [2.277, 2.946, 0.846], [2.655, 3.987, 4.206], [4.461, 3.242, 6.348], [9.846, 5.509, 7.243], [8.709, 0.57, 6.519], [4.242, 8.973, 3.26]], "O": [[7.809, 8.028, 8.746], [8.046, 8.316, 5.396], [6.874, 0.267, 6.151], [5.588, 5.892, 8.899], [2.848, 6.68, 6.759], [1.738, 9.045, 8.396], [6.843, 10.058, 0.374], [3.298, 8.678, 0.103], [2.484, 9.116, 2.763], [5.575, 8.147, 2.337], [1.539, 1.182, 0.638], [4.329, 0.257, 1.845], [0.718, 4.453, 7.608], [0.929, 4.021, 0.185], [9.844, 5.135, 2.352], [7.474, 2.448, 4.062], [6.592, 3.236, 9.235], [1.619, 6.694, 1.7], [4.419, 1.463, 7.087], [4.262, 4.673, 4.937], [3.755, 2.93, 10.438], [8.422, 8.057, 2.32], [7.223, 10.625, 3.137], [10.099, 6.967, 0.001], [1.511, 5.379, 4.307], [6.592, 2.149, 1.188], [7.256, 5.649, 0.702], [2.082, 6.264, 9.538], [9.518, 2.223, 10.008], [2.649, 2.745, 5.599], [4.209, 5.65, 0.861], [9.896, 9.965, 10.592], [10.532, 7.202, 7.439], [3.681, 7.285, 4.04], [8.962, 2.325, 7.159], [6.714, 5.547, 3.488], [1.387, 1.776, 8.139], [5.851, 6.998, 6.157], [4.531, 0.475, 9.519], [1.67, 0.963, 3.677], [8.595, 5.058, 8.486], [9.619, 10.084, 7.625], [7.347, 0.604, 8.671], [2.84, 3.278, 2.548], [0.736, 8.003, 4.635], [10.492, 9.766, 2.751], [1.832, 10.089, 5.88], [8.976, 5.262, 5.584], [5.109, 9.241, 7.686], [10.426, 2.999, 4.862], [4.829, 10.015, 4.69], [6.335, 3.73, 6.266], [9.642, 1.74, 2.14], [9.593, 0.323, 4.909], [4.868, 2.105, 4.342], [3.645, 4.019, 7.917]], "Zn": [[9.121, 9.176, 4.026], [7.43, 6.458, 5.088], [4.529, 4.598, 9.82], [10.079, 8.57, 1.289], [6.705, 4.718, 7.881], [6.113, 8.961, 5.845], [0.842, 10.606, 7.702], [3.288, 2.007, 8.776], [10.328, 4.832, 4.154], [5.932, 7.586, 8.261], [8.241, 6.11, 2.325], [3.565, 9.322, 8.964], [3.499, 1.507, 3.039], [5.602, 6.232, 1.965], [6.015, 3.859, 4.161], [1.53, 8.137, 6.498], [0.331, 3.174, 9.16], [8.34, 3.329, 5.609], [2.567, 10.198, 1.077], [0.901, 2.758, 6.462], [8.957, 8.316, 7.131], [6.902, 3.854, 0.366], [8.232, 6.454, 9.848], [3.249, 0.689, 5.677], [8.261, 9.775, 9.563], [0.658, 7.695, 9.249]]}}, "run_times": ["r²SCAN response to a field in our DFT code, 4 runs (100 to 102 atoms): 26 to 30 s each on one H100."]}